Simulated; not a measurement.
{"formula": "RbAgRuCl6", "space_group": "C2", "property": "orbital make-up of the electronic states", "method": {"name": "r²SCAN+rVV10, with Löwdin's projections of the states", "program": "our DFT code", "known_error": "In our tests on 61 crystals, our DFT code and VASP agreed within 0.05 eV on a centre and 1 point on a share nine times in ten, but another choice of orbitals often changes a share by 10 to 60% of itself, and typically moves a centre by 0.1 eV, or by 0.3 for an early metal's d and 0.7 for a metal's p."}, "notes": ["Our DFT code projects the states on free atoms' orbitals, made orthogonal by Löwdin's method, and our own script averages over energy, so counts and shares are approximate.", "A shell's centre is the mean energy of the middle 80% of its filled states, over all its element's atoms, and its marks are the means around their 10% and 90% points. Its count includes its share of the bonds, so a formally empty shell has one too.", "Energies are from the valence-band top, and states are counted down to −12 eV, or −17 for Rb 4p and Cl 3p. A shell may have gaps between its marks, so its centre is a mean and needn't be a level. Weight in a distant band can pull a mark far out, and the centre too.", "The shares of the highest filled and the lowest empty state are means over any states that are degenerate with them. Those within 0.3 eV can differ, since a flatter band nearby can outweigh that state.", "The rest of the states lies in shells that aren't named, such as most elements' outer s, or in no orbital, as between the atoms. Most metals' empty p shells aren't projected on, so their neighbours' counts and shares take in part of that weight.", "These states are calculated without spin–orbit coupling, which would split Rb 4p.", "The remaining notes are on the crystal's structure and ground state.", "Without a U, the gap in r²SCAN+rVV10 of a compound with moments on an open d shell can be several times too narrow.", "r²SCAN+rVV10 can choose the wrong magnetic order, or give one to a crystal that really has none."], "caution": "The crystal's structure or ground state is in some doubt; see the notes after the results.", "structure": {"cell": {"a": 13.304, "b": 11.274, "c": 6.898, "beta": 107.69}, "sites": [["Rb", "2a", 0, 0, 0], ["Rb", "2b", 0, 0.429, 0.5], ["Ag", "4c", 0.2416, 0.6269, 0.2034], ["Ru", "4c", 0.2478, 0.224, 0.2591], ["Cl", "4c", 0.1181, 0.1671, 0.4125], ["Cl", "4c", 0.1199, 0.2499, 0.942], ["Cl", "4c", 0.1221, 0.6971, 0.432], ["Cl", "4c", 0.1236, 0.7731, 0.8943], ["Cl", "4c", 0.2229, 0.4179, 0.3445], ["Cl", "4c", 0.2359, 0.5262, 0.8327]], "relaxed_in": "r²SCAN+rVV10", "starting_structure": "a calculated one from the Alexandria database"}, "values": {"filled_shells": {"Rb 4p": {"electrons_per_atom": 6.0, "centre_eV": -9.9, "lower_mark_eV": -10.0, "upper_mark_eV": -9.8}, "Ag 4d": {"electrons_per_atom": 9.9, "centre_eV": -2.16, "lower_mark_eV": -3.7, "upper_mark_eV": -0.8}, "Ru 4d": {"electrons_per_atom": 6.3, "centre_eV": -3.41, "lower_mark_eV": -5.3, "upper_mark_eV": -0.5}, "Cl 3p": {"electrons_per_atom": 5.4, "centre_eV": -2.98, "lower_mark_eV": -5.0, "upper_mark_eV": -1.1}}, "shares_within_0.3_eV_of_the_valence_band_top_percent": {"Ru 4d": 57, "Cl 3p": 34, "Ag 4d": 6, "the rest": 3}, "shares_within_0.3_eV_of_the_conduction_band_bottom_percent": {"Ru 4d": 66, "Cl 3p": 29, "Ag 4d": 3, "the rest": 2}, "shares_of_the_highest_filled_state_percent": {"Ru 4d": 52, "Cl 3p": 37, "Ag 4d": 9, "the rest": 2}, "shares_of_the_lowest_empty_state_percent": {"Ru 4d": 72, "Cl 3p": 25, "Ag 4d": 1, "the rest": 2}, "other_spins_edge_below_the_valence_band_top_eV": 0.32, "other_spins_edge_above_the_conduction_band_bottom_eV": 1.42, "top_and_bottom_have_opposite_spins": false}, "ground_state": {"method": "r²SCAN+rVV10", "program": "our DFT code", "energy_above_hull_meV_per_atom": 56, "magnetic_order": "ferromagnetic", "kind_of_order_is_decided_in_this_method": false}, "notes_on_the_results": {"notes": ["The highest energy at which Rb 4p holds most of the states is −9.78 eV, and the next band begins 4.20 eV above that.", "The remaining notes are on the crystal's structure and ground state.", "The crystal's relaxation began in space group P312 with 9 atoms in the primitive cell, and didn't keep that symmetry.", "The magnetic order is undecided, since an order that lay near or below parallel spins in rougher runs has no final run on this structure.", "The ground state leaves out spin–orbit coupling, which is strong on Ru, and can change or remove the moments, and with them the order and any gap."]}, "run_times": {"this_property": ["Our DFT code, r²SCAN+rVV10 single point with density of states (36 atoms, 48 k-points, 245-point k-mesh for the density of states, spin-polarised): 28 min on 16 vCPUs (Intel Xeon)."]}}